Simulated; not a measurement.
{"formula": "BeS", "space_group": "P4_2/mnm", "property": "effective masses", "method": {"name": "r²SCAN without spin–orbit coupling or phonons, as the bare bands' conductivity masses, averaged over each edge's carriers at 300 K", "program": "The DFT code and BoltzTraP2 26.3.1", "known_error": "In our tests against HSE06 with spin–orbit coupling, r²SCAN's mean masses were 8% off for the electrons of 12 semiconductors and 13% off for the holes of nine, which were mostly too light."}, "notes": ["A carrier's mass is the harmonic mean over directions.", "The distance to the next band is the least at one k-point, among the states within 0.1 eV of the edge.", "Coordinates of k are in the reciprocal axes of the conventional cell.", "The remaining notes are on the crystal's structure and ground state.", "The gap in r²SCAN is typically 20 to 30% too narrow, by our tests."], "structure": {"cell": {"a": 5.907, "c": 3.46}, "sites": [["Be", "4f", 0.1689, 0.1689, 0], ["S", "4g", 0.1913, 0.8087, 0]], "relaxed_in": "r²SCAN", "starting_structure": "a calculated one from the Alexandria database"}, "values": {"electron_mass_mₑ": 0.47, "electron_masses_by_direction_mₑ": {"in the ab plane": 0.44, "along c": 0.53}, "electron_density_of_states_mass_mₑ": 0.74, "effective_density_of_conduction_states_at_300_K_per_cm3": 1.6e+19, "conduction_bottom_at": "near k = (0, 0, 0.3)", "distance_to_the_next_conduction_band_eV": 2.27, "hole_mass_mₑ": 0.74, "hole_masses_by_direction_mₑ": {"in the ab plane": 0.59, "along c": 1.5}, "hole_density_of_states_mass_mₑ": 1.9, "effective_density_of_valence_states_at_300_K_per_cm3": 6.4e+19, "valence_top_at": "near k = (0.09, 0.07, 0)", "distance_to_the_next_valence_band_eV": 0.0}, "ground_state": {"method": "r²SCAN", "program": "dft", "energy_above_hull_meV_per_atom": 59, "magnetic_order": "none"}, "notes_on_the_results": {"notes": ["The remaining notes are on the crystal's structure and ground state.", "The crystal lies 59 meV per atom above another structure of this formula, a measured one (COD 9008836) in space group F-43m."]}, "run_times": {"this_property": ["r²SCAN single point with band energies, 5 runs (8 atoms, 72 k-points): from 4 s (bands at 54 k-points) to 8 s (bands at 214 k-points) on 4 vCPUs (AMD EPYC), summing to 33 s.", "r²SCAN single point with band energies, 2 runs (8 atoms, 72 k-points, bands at 320 k-points): 5 to 6 s each on 16 vCPUs (AMD EPYC).", "BoltzTraP2, band interpolation and Boltzmann transport (8 atoms, 5 bands, 601 irreducible k-points): 31 s on 4 vCPUs (AMD EPYC).", "Together these used 7.2 vCPU-minutes."]}}